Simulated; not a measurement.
{"material": "amorphous Ti₀.₇Mg₀.₃O₁.₇ on Ge", "family": "amorphous insulators on silicon, germanium and other cubic channels", "design": {"channel": "Ge", "host": "Ti", "guest": "Mg", "share": 0.3, "nitrogen": 0}, "what": "one cell of amorphous Ti₀.₇Mg₀.₃O₁.₇", "formula": "Mg12Ti28O68", "method": "Quenched from the melt with the learned potential PET-MAD, which also gave the vibrations, and relaxed with its cell in r²SCAN (our DFT code). The gap with vibrations is from one snapshot, so its difference from the gap at rest is noisy. A gap is at Γ. It passes over one filled level for every 20 anions, and up to as many empty ones that are spread over fewer than ten atoms. The number of empty levels that are passed over is 2 in r²SCAN, 2 in HSE06, and in dielectric-dependent PBE0 2 at rest and 3 in the snapshot. So those four gaps may not all end on the same level. With 2 empty levels passed over in each, and the same filled ones, the gaps would be 3.32, 4.52, 5.33 and 4.95 eV. Our DFT code is version 0.2.0, and VASP is version 6.6.1, in our patched build r10. PET-MAD gives forces in two ways, as the gradient of its energy and by a quicker direct prediction, which needn't agree with it. This cell was quenched with the gradient, and the glasses in the method's own check against measurements with the direct forces. The optical permittivity is from r²SCAN in VASP.", "check_against_measurements": {"summary": "This method failed its check, against internal photoemission from one group on 12 channels and photoemission from seven groups on silicon. Between channels, a change in the insulator's conduction edge over the channel's valence edge was 0.68 eV off (root mean square), where 0.5 was allowed and predicting no change gives 0.70. A change of insulator was 0.69 eV off for electrons, against 0.64, and 0.87 for holes, against 0.92. Without silica, both were about twice as far off as predicting no change. Against internal photoemission, the conduction edges of insulators other than silica lay 0.5 eV too low on silicon, on average, and 0.5 eV too high on germanium. Barriers for holes were 0.7 eV too high on average, and Al₂O₃'s and HfO₂'s on silicon 0.9 to 2.3 eV too high. Nine of the alloy channels weren't compared, SiGe among them. The channel's gap, which the barrier for electrons subtracts, is unchecked, as are the density, the permittivity and the bonds.", "properties": {}}, "caveats": ["By our own rule, a cell is partly crystallised if its cations' strongest Bragg peak is over half a perfect crystal's. Glassy ones have 0.15 to 0.4 of it, and some lie between.", "The hybrid's gaps of these glasses can miss those of real films by about 2 eV either way. Silica's is 9.9 eV against a measured 8.9 (Afanas'ev and Stesmans, 2000)."], "quench_ps": 13.8, "partly_crystallised": false, "density_g_cm3": 3.214, "optical_permittivity_zz": 3.944, "gap_ev": {"r2scan": 3.318, "hse06": 4.524, "dielectric_dependent_pbe0": 5.332, "dielectric_dependent_pbe0_with_vibrations": 5.123}, "cations": {"Mg": {"anions_around": 4.833, "median_bond_angstrom": 2.064}, "Ti": {"anions_around": 5.107, "median_bond_angstrom": 1.887}}, "largest_force_left_ev_angstrom": 0.043, "structure_from_learned_potential": {"lattice_angstrom": [[11.259, 0.0, 0.0], [0.0, 11.259, 0.0], [0.0, 0.0, 11.259]], "sites_fractional": [["O", 0.385, 0.7025, 0.9327], ["O", 0.2051, 0.6643, 0.6247], ["Mg", 0.2977, 0.4606, 0.3245], ["O", 0.9545, 0.0311, 0.2904], ["O", 0.4492, 0.774, 0.4627], ["O", 0.7086, 0.5791, 0.8423], ["O", 0.1158, 0.4367, 0.2696], ["O", 0.5915, 0.7317, 0.2367], ["O", 0.2838, 0.4991, 0.7825], ["Ti", 0.8866, 0.4604, 0.3852], ["O", 0.4546, 0.4782, 0.2299], ["Ti", 0.0537, 0.019, 0.1396], ["O", 0.7232, 0.4896, 0.3515], ["Ti", 0.41, 0.5716, 0.85], ["O", 0.9946, 0.7864, 0.2901], ["Ti", 0.755, 0.6807, 0.9538], ["O", 0.7122, 0.5563, 0.058], ["Ti", 0.124, 0.2657, 0.3049], ["Ti", 0.9509, 0.7692, 0.1359], ["O", 0.3036, 0.96, 0.9742], ["O", 0.1211, 0.9261, 0.6316], ["O", 0.0564, 0.2047, 0.174], ["Ti", 0.3429, 0.8898, 0.4162], ["Ti", 0.8776, 0.375, 0.6924], ["Ti", 0.1767, 0.7479, 0.275], ["Mg", 0.2092, 0.332, 0.7458], ["O", 0.5064, 0.4654, 0.9331], ["O", 0.6834, 0.6423, 0.5562], ["Ti", 0.3475, 0.5134, 0.6063], ["O", 0.9276, 0.6635, 0.9755], ["Ti", 0.9704, 0.7224, 0.8288], ["Ti", 0.6562, 0.1656, 0.1218], ["Ti", 0.6275, 0.8462, 0.1275], ["Mg", 0.4587, 0.3567, 0.0773], ["Mg", 0.001, 0.9054, 0.4245], ["O", 0.9885, 0.563, 0.4609], ["O", 0.5216, 0.146, 0.6809], ["O", 0.3461, 0.8616, 0.7511], ["O", 0.7824, 0.0343, 0.7476], ["Mg", 0.6813, 0.9019, 0.8094], ["O", 0.9539, 0.9124, 0.0678], ["O", 0.7696, 0.104, 0.4655], ["Ti", 0.0377, 0.5116, 0.1532], ["Mg", 0.817, 0.7346, 0.6255], ["O", 0.5227, 0.2187, 0.2178], ["O", 0.9284, 0.1852, 0.9211], ["O", 0.0993, 0.6648, 0.1356], ["Mg", 0.7277, 0.6147, 0.2243], ["Mg", 0.4615, 0.9766, 0.6701], ["O", 0.3061, 0.1053, 0.1542], ["Ti", 0.332, 0.9461, 0.1497], ["O", 0.5959, 0.3312, 0.4496], ["O", 0.8727, 0.2214, 0.6747], ["Ti", 0.201, 0.8132, 0.7044], ["O", 0.4279, 0.2251, 0.9683], ["O", 0.6445, 0.3409, 0.0761], ["O", 0.2563, 0.6253, 0.3306], ["O", 0.8174, 0.4339, 0.5523], ["Ti", 0.0553, 0.2499, 0.9989], ["Ti", 0.6701, 0.444, 0.9464], ["O", 0.682, 0.1496, 0.9469], ["O", 0.7804, 0.3557, 0.8345], ["O", 0.3315, 0.9888, 0.5432], ["O", 0.7742, 0.203, 0.225], ["O", 0.1815, 0.2783, 0.9108], ["O", 0.5943, 0.8455, 0.6574], ["Ti", 0.6438, 0.466, 0.5295], ["Mg", 0.5262, 0.1477, 0.8588], ["O", 0.8247, 0.79, 0.8045], ["O", 0.1765, 0.1471, 0.3997], ["O", 0.4578, 0.6275, 0.7035], ["O", 0.3366, 0.8026, 0.2484], ["O", 0.5216, 0.9737, 0.845], ["Ti", 0.3868, 0.168, 0.2988], ["O", 0.9001, 0.5429, 0.2336], ["Mg", 0.4409, 0.6575, 0.2892], ["Mg", 0.2808, 0.1402, 0.9802], ["O", 0.215, 0.469, 0.5156], ["Ti", 0.0858, 0.5496, 0.5881], ["O", 0.416, 0.1983, 0.453], ["Ti", 0.1714, 0.0743, 0.558], ["O", 0.4708, 0.5381, 0.499], ["O", 0.9963, 0.0752, 0.5198], ["O", 0.9504, 0.3036, 0.3762], ["O", 0.472, 0.8798, 0.081], ["Ti", 0.4164, 0.8681, 0.9141], ["O", 0.6012, 0.3925, 0.6589], ["O", 0.3709, 0.3552, 0.6402], ["Ti", 0.4969, 0.2667, 0.5787], ["O", 0.1667, 0.9084, 0.1725], ["O", 0.6593, 0.0045, 0.1533], ["O", 0.9651, 0.6419, 0.6877], ["O", 0.191, 0.1773, 0.6649], ["Ti", 0.5415, 0.7146, 0.5858], ["O", 0.1109, 0.7932, 0.838], ["O", 0.2842, 0.2985, 0.268], ["Mg", 0.5948, 0.3777, 0.2806], ["O", 0.0133, 0.407, 0.0367], ["O", 0.4064, 0.9987, 0.3101], ["Ti", 0.8005, 0.1775, 0.8364], ["O", 0.6449, 0.8031, 0.9607], ["O", 0.7883, 0.758, 0.1348], ["O", 0.1798, 0.855, 0.4102], ["Ti", 0.8683, 0.1529, 0.3484], ["O", 0.0397, 0.4159, 0.6864], ["O", 0.8664, 0.883, 0.548], ["Ti", 0.8543, 0.0395, 0.5896], ["O", 0.1101, 0.0848, 0.0076]]}, "structure_after_r2scan": {"lattice_angstrom": [[11.329, 0.201, 0.004], [0.201, 11.351, -0.092], [0.004, -0.092, 10.933]], "sites_fractional": [["O", 0.3852, 0.7085, 0.9446], ["O", 0.2098, 0.6627, 0.6235], ["Mg", 0.2957, 0.4611, 0.3239], ["O", 0.9533, 0.0297, 0.2805], ["O", 0.4472, 0.7712, 0.4637], ["O", 0.7108, 0.5756, 0.8344], ["O", 0.1172, 0.4356, 0.2631], ["O", 0.5892, 0.7309, 0.2369], ["O", 0.2806, 0.505, 0.79], ["Ti", 0.8857, 0.4585, 0.3874], ["O", 0.4502, 0.4764, 0.2258], ["Ti", 0.0472, 0.014, 0.1221], ["O", 0.7233, 0.4873, 0.3493], ["Ti", 0.4058, 0.5762, 0.8581], ["O", 0.9979, 0.7864, 0.2894], ["Ti", 0.7544, 0.6781, 0.9455], ["O", 0.7149, 0.558, 0.0579], ["Ti", 0.1285, 0.2652, 0.3058], ["Ti", 0.9491, 0.7649, 0.1328], ["O", 0.3052, 0.9607, 0.9676], ["O", 0.1284, 0.9285, 0.6455], ["O", 0.0596, 0.2008, 0.1723], ["Ti", 0.3414, 0.888, 0.4146], ["Ti", 0.8809, 0.3729, 0.6974], ["Ti", 0.1774, 0.7484, 0.2687], ["Mg", 0.2193, 0.3351, 0.7535], ["O", 0.5073, 0.4695, 0.9338], ["O", 0.6811, 0.6384, 0.5573], ["Ti", 0.3451, 0.5171, 0.6079], ["O", 0.927, 0.6574, 0.9708], ["Ti", 0.9742, 0.7351, 0.8339], ["Ti", 0.6603, 0.1608, 0.1224], ["Ti", 0.6272, 0.8457, 0.1304], ["Mg", 0.4552, 0.3579, 0.0708], ["Mg", 0.0028, 0.9087, 0.4198], ["O", 0.9853, 0.5597, 0.4652], ["O", 0.5263, 0.144, 0.6749], ["O", 0.3577, 0.8527, 0.7449], ["O", 0.7836, 0.0355, 0.7492], ["Mg", 0.682, 0.9084, 0.8119], ["O", 0.9559, 0.8992, 0.0499], ["O", 0.7744, 0.1084, 0.4657], ["Ti", 0.0344, 0.5111, 0.1489], ["Mg", 0.8126, 0.7385, 0.6242], ["O", 0.5238, 0.2137, 0.2124], ["O", 0.9104, 0.1721, 0.9508], ["O", 0.099, 0.6607, 0.1301], ["Mg", 0.7303, 0.6178, 0.2274], ["Mg", 0.4651, 0.9773, 0.6652], ["O", 0.3016, 0.1061, 0.1524], ["Ti", 0.3277, 0.947, 0.1462], ["O", 0.5945, 0.3316, 0.4445], ["O", 0.8849, 0.2187, 0.6841], ["Ti", 0.2082, 0.8097, 0.7103], ["O", 0.4125, 0.2334, 0.9566], ["O", 0.6413, 0.3442, 0.0793], ["O", 0.256, 0.6267, 0.3285], ["O", 0.8165, 0.4286, 0.5548], ["Ti", 0.0449, 0.2499, 0.0028], ["Ti", 0.6705, 0.4449, 0.9497], ["O", 0.6732, 0.1512, 0.9444], ["O", 0.7843, 0.3531, 0.842], ["O", 0.3308, 0.9908, 0.5443], ["O", 0.7756, 0.2075, 0.2262], ["O", 0.1701, 0.2823, 0.9165], ["O", 0.5998, 0.8438, 0.6562], ["Ti", 0.6416, 0.4619, 0.5307], ["Mg", 0.521, 0.1518, 0.8554], ["O", 0.8208, 0.7932, 0.8078], ["O", 0.1733, 0.1499, 0.4062], ["O", 0.4585, 0.6259, 0.71], ["O", 0.3353, 0.8006, 0.2418], ["O", 0.521, 0.9787, 0.8439], ["Ti", 0.3908, 0.1648, 0.2949], ["O", 0.9016, 0.5486, 0.2369], ["Mg", 0.4394, 0.6537, 0.2846], ["Mg", 0.2745, 0.1419, 0.9748], ["O", 0.2151, 0.4678, 0.5149], ["Ti", 0.0855, 0.5505, 0.5926], ["O", 0.418, 0.1963, 0.4532], ["Ti", 0.1723, 0.0735, 0.5659], ["O", 0.4688, 0.5371, 0.5004], ["O", 0.9993, 0.0688, 0.5207], ["O", 0.9536, 0.3046, 0.3753], ["O", 0.475, 0.8908, 0.084], ["Ti", 0.4237, 0.8687, 0.9121], ["O", 0.6042, 0.3882, 0.6631], ["O", 0.3737, 0.3587, 0.6441], ["Ti", 0.4994, 0.268, 0.5775], ["O", 0.1635, 0.9102, 0.1654], ["O", 0.6672, 0.0036, 0.1538], ["O", 0.9716, 0.6561, 0.6885], ["O", 0.1945, 0.1782, 0.6747], ["Ti", 0.5401, 0.7134, 0.591], ["O", 0.1204, 0.7884, 0.8481], ["O", 0.2865, 0.297, 0.2728], ["Mg", 0.5978, 0.3791, 0.271], ["O", 0.9934, 0.4048, 0.0344], ["O", 0.404, 0.9957, 0.3086], ["Ti", 0.8001, 0.1779, 0.8416], ["O", 0.6379, 0.7997, 0.9583], ["O", 0.7872, 0.76, 0.1355], ["O", 0.1804, 0.8582, 0.4097], ["Ti", 0.8738, 0.1547, 0.3475], ["O", 0.0374, 0.4216, 0.6911], ["O", 0.8682, 0.8831, 0.5457], ["Ti", 0.857, 0.0381, 0.5908], ["O", 0.108, 0.0809, 0.9928]]}, "run_times": ["r²SCAN and HSE06 on the channel's crystal in our DFT code (8 atoms): 44 s on 16 vCPUs (Intel Xeon).", "melt and quench of the insulator on the channel with PET-MAD, 10 runs (239 atoms): 618 to 2,309 s each on 16 vCPUs (AMD EPYC, Intel Xeon).", "r²SCAN relaxation of the stack in our DFT code, 10 runs (239 atoms): 233 to 560 s each on 16 vCPUs (AMD EPYC, Intel Xeon).", "melt, quench and vibrations of the glass with PET-MAD, on its energy's gradient, 6 runs (108 atoms): 3,245 to 3,509 s each on 4 vCPUs (AMD EPYC).", "r²SCAN relaxation of the glass in our DFT code, 6 runs (108 atoms): 197 to 455 s each on 16 vCPUs (AMD EPYC).", "levels of the glass in our DFT code, once with HSE06 and twice with dielectric-dependent PBE0, 6 runs (108 atoms): 265 to 633 s each on 16 vCPUs (AMD EPYC, Intel Xeon)."]}